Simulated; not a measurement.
{"formula": "CaFe2O2(AsO4)2", "space_group": "C2/m", "property": "refractive index and optical absorption", "method": {"name": "r²SCAN+U by independent particles, moved to HSE06's gap, without excitons, local fields, phonons or spin–orbit coupling", "program": "dft", "known_error": "We have no test on magnets, and in our tests on 54 other crystals with direct gaps over 1.2 eV, it missed the refractive index measured below the gap by 3% on average."}, "notes": ["The onsets share the error of HSE06's gap. In our tests on 44 magnetic insulators of 3d metals, HSE06 missed the measured gap, mostly an edge of absorption, by 0.7 eV on average, and was usually too wide.", "The remaining notes are on the crystal's structure and ground state.", "In our tests on oxides, the gap in r²SCAN with a U missed measured ones by 0.5 eV on average, and was about as often too wide as too narrow.", "r²SCAN+U can choose the wrong magnetic order, or give one to a crystal that really has none."], "caution": "Some of these results are doubtful; see the notes after them.", "values": {"refractive_index_at_long_wavelengths": 2.27, "electronic_permittivity": 5.13, "refractive_index_at_589_nm": 2.78, "refractive_index_at_589_nm_by_polarisation": {"at 13° from c": 2.35, "at 37° from a": 2.66, "along b": 3.24}, "birefringence_at_long_wavelengths": 0.437, "birefringence_at_589_nm": 0.895, "abbe_number": null, "onset_of_direct_absorption_at_1_per_μm_eV": 2.13, "onset_above_band_gap_eV": 0.15, "onset_of_direct_absorption_at_10_per_μm_eV": 2.51, "direct_absorption_at_589_nm_per_μm": 0, "efficiency_of_an_ideal_solar_cell_0.5_μm_thick_by_direct_absorption_percent": 18.5}, "structure": {"cell": {"a": 8.846, "b": 5.886, "c": 7.706, "beta": 113.95}, "sites": [["Ca", "2a", 0, 0, 0], ["Fe", "4f", 0.25, 0.25, 0.5], ["As", "4i", 0.4236, 0, 0.2161], ["O", "4i", 0.1719, 0, 0.5724], ["O", "4i", 0.2721, 0, 0.0043], ["O", "4i", 0.3347, 0, 0.3792], ["O", "8j", 0.0461, 0.2651, 0.2597]], "relaxed_in": "r²SCAN+U (U = 2.5 eV on Fe)", "starting_structure": "a calculated one from the Alexandria database"}, "ground_state": {"method": "r²SCAN+U", "program": "dft", "energy_above_hull_meV_per_atom": 156, "magnetic_order": "antiferromagnetic"}, "notes_on_the_results": {"notes": ["Every transition is moved up by 1.07 eV, which makes the least direct gap 2.11 eV, as in HSE06. The band gap in HSE06 is 1.98 eV, and without phonons nothing is absorbed between the two.", "The transition across r²SCAN+U's least direct gap is forbidden or nearly so: its Kane energy 2|p|²/m is under 0.01 eV. No transition at that point up to 3.0 eV higher has a mean Kane energy of 1 eV.", "The polarisations' onsets lie close together: their spread, from where one reaches 1 per μm to where all do, is 0.05 eV.", "Up to 9 eV, the mean ε₂, smoothed by 0.1 eV, has peaks of 6.7 at 3.0 eV, 4.1 at 3.7 eV, 2.9 at 5.8 eV and 2.7 at 7.9 eV.", "The mean index rises by 0.1938 from 656 to 486 nm, for an Abbe number of 9.2, which doesn't count, since the crystal absorbs at or near those wavelengths.", "Sunlight (AM1.5G) offers 15.0 mA/cm² above the band gap of 1.98 eV, of which a film 500 nm thick on a mirror, with no reflection at its front, absorbs 12.0 by direct transitions. With only the radiative loss of a perfect absorber with that gap, a film's efficiency would be 18.5%. That is as uncertain as the absorption near the edge.", "The shift exceeds the gap that it corrects, so the strength of the absorption near the edge is uncertain. Where that absorption is strong, the index is uncertain too, even at long wavelengths. In a magnet one shift for all transitions is crude, and those within an ion's own shell, which colour many such crystals, are missing.", "The remaining notes are on the crystal's structure and ground state.", "Another structure of this formula, one from the Materials Project in space group Cccm, lies 18 meV per atom below the crystal."]}, "run_times": {"this_property": ["HSE06 single point with band energies (30 atoms, 30 k-points, bands at 6 k-points, spin-polarised): 84 s on 16 vCPUs (AMD EPYC).", "r²SCAN+U single point with independent-particle optics (30 atoms, 128 k-points, 245 bands, k·p interpolation between the k-points, spin-polarised): 1.9 min on 16 vCPUs (AMD EPYC).", "r²SCAN+U single point with independent-particle optics (30 atoms, 128 k-points, 1 k-point for the optics, 68 empty bands, spin-polarised): 88 s on 16 vCPUs (AMD EPYC).", "Together these used 77 vCPU-minutes."]}}